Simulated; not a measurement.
{"formula": "Eu2H3I", "space_group": "P-3m1", "property": "electric field gradients and quadrupole couplings", "method": {"name": "r²SCAN", "program": "dft", "known_error": "In our tests on 74 crystals, none a known magnet or with a U, 83 quadrupole couplings lay typically 10% from the measured ones, but small ones can be far off, and in four salts with nearly degenerate d orbitals Fe's Mössbauer splittings were mostly 1.6 to 3 times too large."}, "notes": ["The gradients are for atoms at rest. Vzz is the tensor's principal value of largest size. A coupling is the size of eQVzz/h, for the isotope's tabulated quadrupole moment Q (Stone, IAEA, INDC(NDS)-0833, 2021). A site's number counts its element's sites in the structure's order.", "Spin–orbit coupling is left out, which can move the gradients at and beside Eu and I. In our tests it moved some heavy elements' by next to nothing, and Bi's in Bi₂Se₃ by over half.", "We haven't compared a gradient at Eu with measurement, so the known error doesn't cover it.", "The gradients are those of the magnetic state, whose order, uneven filling of the orbitals or slight distortion can give a site a gradient or an asymmetry that the structure's symmetry forbids. Where it makes a site's atoms differ, the largest is given. An NQR line leaves out the hyperfine field of that order, which would split it.", "Our tests had no ²H.", "The remaining notes are on the crystal's structure and ground state.", "r²SCAN can make the volume of a compound of divalent Eu 5% too small.", "r²SCAN puts europium's filled 4f states too high, so the real gap may be much wider than r²SCAN's.", "r²SCAN can choose the wrong magnetic order, or give one to a crystal that really has none."], "caution": "The crystal's structure or ground state is in some doubt; see the notes after the results.", "values": {"sites": {"Eu": {"Vzz_1e21_V_per_m2": 6.86, "asymmetry": 0.0, "isotope": "151Eu", "quadrupole_coupling_size_MHz": 150, "highest_NQR_line_MHz": 44.9}, "H1": {"Vzz_1e21_V_per_m2": -0.029, "asymmetry": 0.0, "isotope": "2H", "quadrupole_coupling_size_MHz": 0.002, "highest_NQR_line_MHz": 0.0015}, "H2": {"Vzz_1e21_V_per_m2": -0.063, "asymmetry": 0.0, "isotope": "2H", "quadrupole_coupling_size_MHz": 0.0044, "highest_NQR_line_MHz": 0.0033}, "I": {"Vzz_1e21_V_per_m2": 11.8, "asymmetry": 0.0, "Vzz_axis": "along c (towards a neighbouring H)", "isotope": "127I", "quadrupole_coupling_size_MHz": 196, "highest_NQR_line_MHz": 58.7}}}, "structure": {"cell": {"a": 4.133, "c": 7.502}, "sites": [["Eu", "2d", "1/3", "2/3", 0.1777], ["H", "1a", 0, 0, 0], ["H", "2d", "1/3", "2/3", 0.8593], ["I", "1b", 0, 0, 0.5]], "relaxed_in": "r²SCAN", "starting_structure": "a calculated one, made by putting other elements into a structure from the Materials Project or the Crystallography Open Database and relaxing it with the learned potential PET-OMat"}, "ground_state": {"method": "r²SCAN", "program": "dft", "energy_above_hull_meV_per_atom": 1, "magnetic_order": "ferromagnetic", "kind_of_order_is_decided_in_this_method": false}, "notes_on_the_results": {"notes": ["By Löwdin's projections, I's p orbital along the axis of Vzz holds 1.67 electrons, and the two across it 1.76 each on average. These counts move charge from anions to cations, so they compare only between sites with like neighbours, and to about 0.03 electron. In our tests an imbalance of under 0.2 electron followed the gradient poorly.", "The remaining notes are on the crystal's structure and ground state.", "The magnetic order is undecided, since the lowest states are too close to rank with confidence.", "The gap depends on the order: in r²SCAN and on the same k-points, another state, with opposed spins and no net moment, has a gap that is 0.24 eV wider."]}, "run_times": {"this_property": ["r²SCAN single point with electric field gradients (6 atoms, 450 k-points, spin-polarised): 39 s on 4 vCPUs (Intel Xeon).", "r²SCAN single point (6 atoms, 450 k-points, spin-polarised): 44 s on 4 vCPUs (Intel Xeon).", "Together these used 5.5 vCPU-minutes."]}}